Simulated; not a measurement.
{"formula": "C16H18N2O3S", "space_group": "P-1", "property": "effective masses", "method": {"name": "r²SCAN+rVV10 without spin–orbit coupling or phonons, as the bare bands' conductivity masses, averaged over each edge's carriers at 300 K", "program": "The DFT code and BoltzTraP2 26.3.1"}, "notes": ["A carrier's mass is the harmonic mean over directions.", "The distance to the next band is the least at one k-point, among the states within 0.1 eV of the edge.", "A density-of-states mass gives the effective density of states at 300 K, and can lie under the conductivity mass where a band isn't parabolic.", "Values are capped at 50 mₑ. A heavier mass is only rough, and the interpolation's noise can make it far too light.", "Coordinates of k are in the reciprocal axes of the conventional cell.", "The remaining notes are on the crystal's structure and ground state.", "In a crystal of molecules, the gap in r²SCAN+rVV10 was typically 35 to 45% narrower than by G₀W₀ in our tests."], "structure": {"cell": {"a": 7.263, "b": 9.021, "c": 12.18, "alpha": 81.43, "beta": 72.8, "gamma": 74.11}, "sites": [["C", "2i", 0.0748, 0.0563, 0.1424], ["C", "2i", 0.1023, 0.9125, 0.2025], ["C", "2i", 0.1744, 0.0735, 0.0265], ["C", "2i", 0.2205, 0.5207, 0.8833], ["C", "2i", 0.2139, 0.3361, 0.3634], ["C", "2i", 0.2321, 0.7849, 0.1453], ["C", "2i", 0.2401, 0.4178, 0.6033], ["C", "2i", 0.2414, 0.4068, 0.7992], ["C", "2i", 0.2447, 0.479, 0.3926], ["C", "2i", 0.2531, 0.517, 0.4968], ["C", "2i", 0.2641, 0.6256, 0.2004], ["C", "2i", 0.274, 0.6731, 0.4769], ["C", "2i", 0.2904, 0.966, 0.4816], ["C", "2i", 0.3012, 0.947, 0.9672], ["C", "2i", 0.3289, 0.8028, 0.028], ["C", "2i", 0.4019, 0.9651, 0.8411], ["H", "2i", 0.0269, 0.8451, 0.8135], ["H", "2i", 0.0221, 0.8984, 0.292], ["H", "2i", 0.0762, 0.6036, 0.8961], ["H", "2i", 0.1146, 0.3547, 0.8213], ["H", "2i", 0.1161, 0.3605, 0.3068], ["H", "2i", 0.1492, 0.1864, 0.9802], ["H", "2i", 0.1526, 0.2729, 0.4427], ["H", "2i", 0.1617, 1.0016, 0.4467], ["H", "2i", 0.2331, 0.4619, 0.9667], ["H", "2i", 0.2883, 0.0535, 0.5349], ["H", "2i", 0.3372, 0.5833, 0.8519], ["H", "2i", 0.3206, 0.0663, 0.799], ["H", "2i", 0.3549, 0.2633, 0.3181], ["H", "2i", 0.3765, 0.3136, 0.7913], ["H", "2i", 0.4256, 0.9479, 0.4108], ["H", "2i", 0.4264, 0.7018, 0.9847], ["H", "2i", 0.4112, 0.8637, 0.7989], ["H", "2i", 0.4466, 1.0228, 0.1735], ["O", "2i", 0.2184, 0.2864, 0.6175], ["O", "2i", 0.2528, 0.4917, 0.6877], ["O", "2i", 0.2935, 0.5116, 0.1495], ["N", "2i", 0.2621, 0.6074, 0.3182], ["N", "2i", 0.281, 0.7263, 0.3693], ["S", "2i", 0.2824, 0.7915, 0.5746]], "relaxed_in": "r²SCAN+rVV10", "starting_structure": "a measured one from the Crystallography Open Database"}, "values": {"electron_mass_mₑ": 6.2, "electron_masses_by_direction_mₑ": {"at 6° from [01−1]": 2.8, "at 10° from a": 8.4, "at 16° from [1−1−1]": "over 50"}, "electron_density_of_states_mass_mₑ": 8.9, "effective_density_of_conduction_states_at_300_K_per_cm3": 6.7e+20, "conduction_bottom_at": "near k = (0.33, −0.07, 0.27)", "distance_to_the_next_conduction_band_eV": 0.06, "hole_mass_mₑ": 17, "hole_masses_by_direction_mₑ": {"at 16° from the normal to the bc plane": 9.3, "along b": 16, "normal to the ab plane": "over 50"}, "hole_density_of_states_mass_mₑ": 9.3, "effective_density_of_valence_states_at_300_K_per_cm3": 7.1e+20, "valence_top_at": "zone-boundary point k = (0, 0, 0.5)", "distance_to_the_next_valence_band_eV": 0.01}, "ground_state": {"method": "r²SCAN+rVV10", "program": "dft", "energy_above_hull_meV_per_atom": 193, "magnetic_order": "none"}, "notes_on_the_results": {"notes": ["Electrons, whose edge lies at a point near k = (0.33, −0.07, 0.27): 2.81 mₑ at 6° from [01−1], 8.42 at 10° from a and 120 at 16° from [1−1−1], with a harmonic mean of 6.21. Their density-of-states mass, with all bands and valleys, is 8.89 mₑ. At the edge's own wavevector, the next band lies 0.27 eV higher. Among the states within 0.1 eV of the edge, that vertical distance falls to about 0.06 eV.", "Holes, whose edge lies at the zone-boundary point k = (0, 0, 0.5): 9.27 mₑ at 16° from the normal to the bc plane, 16.4 along b and 280 normal to the ab plane, with a harmonic mean of 17.4. Their density-of-states mass, with all bands and valleys, is 9.28 mₑ. At the edge's own wavevector, the next band lies 0.20 eV lower. Among the states within 0.1 eV of the edge, that vertical distance falls to about 0.01 eV.", "The remaining notes are on the crystal's structure and ground state.", "Its volume ends 8% smaller than in the measured structure from which it began. The calculation leaves out thermal and zero-point expansion."], "on_the_method": {"known_error": "We have no test on crystals of molecules or on bands as narrow as its electrons' and holes', whose masses depend strongly on the functional, and whose real carriers often hop as small polarons."}}, "run_times": {"this_property": ["r²SCAN+rVV10 single point with band energies, 6 runs (80 atoms, 18 k-points): from 12 s (bands at 46 k-points) to 2.5 min (bands at 320 k-points) on 16 vCPUs, summing to 7.8 min.", "BoltzTraP2, band interpolation and Boltzmann transport (80 atoms, 5 bands, 511 irreducible k-points): 4 s on 4 vCPUs (Intel Xeon).", "Together these used 2.1 vCPU-hours."]}}